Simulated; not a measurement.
{"formula": "LaCr2AmO6", "space_group": "Pmc2_1", "property": "band gap", "method": {"name": "HSE06, without phonons or spin–orbit coupling", "program": "our DFT code", "known_error": "We have no test on such magnets, and in our tests on four magnetic dioxides of actinides HSE06 missed the measured gap by 0.3 eV on average."}, "notes": ["With americium this gap may depend on the code: in our one test, of its diiodide, VASP's was 0.4 eV narrower than our DFT code's.", "HSE06's band edges were sought on its k-mesh, at points where the ground state's bands lie at or near their edges, and where its own levels pointed to a narrower gap. So a place that symmetry doesn't fix is usually taken from those bands, and is only rough.", "Excitations within a partly filled d shell can absorb light far below this gap.", "Spin–orbit coupling, which is left out, splits a partly filled f shell, and may change this gap markedly.", "Coordinates of k are in the reciprocal axes of the conventional cell.", "The remaining notes are on the crystal's structure and ground state.", "Nearly all the compounds of Am from which the hull is built are copies of like elements' compounds, so a missing competing phase is likelier than usual.", "A partly filled 5f shell has several states in r²SCAN, and a calculation can end in one that is up to 0.1 eV per atom above the lowest, with another gap and another ranking of the magnetic orders. In our tests against measurement, r²SCAN bound trivalent americium too weakly, by about 0.8 eV for each Am atom, and tetravalent by 0.4. So it can make americium divalent where it really isn't.", "The ground state's moments on americium are the spins alone, without the orbital moments that spin–orbit coupling brings. In trivalent americium, the usual kind, the orbital moment cancels the spin, so americium may really have no moment.", "r²SCAN puts the filled 5f levels of americium too high and the empty ones too low, so the real gap may be much wider than r²SCAN's, as it was by 1.5 to 2 eV in our tests of three dioxides.", "r²SCAN+U can choose the wrong magnetic order, or give one to a crystal that really has none."], "structure": {"cell": {"a": 7.773, "b": 5.455, "c": 5.485}, "sites": [["La", "2a", 0, 0.2449, 0], ["Cr", "4c", 0.253, 0.2497, 0.4668], ["Am", "2b", 0.5, 0.2527, 0.9319], ["O", "2a", 0, 0.3131, 0.4565], ["O", "2b", 0.5, 0.1768, 0.4836], ["O", "4c", 0.2196, 0.0447, 0.7612], ["O", "4c", 0.2887, 0.455, 0.1717]], "relaxed_in": "r²SCAN+U (U = 1 eV on Cr)", "starting_structure": "a guess, made by putting other elements into another crystal's structure, with its cell estimated from like compounds, by learned potentials and a fit to DFT's volumes"}, "values": {"band_gap_eV": 3.09, "gap_type": "direct", "valence_top_at": "near k = (0, 0.48, 0.43)", "conduction_bottom_at": "near k = (0, 0.48, 0.43)", "least_direct_gap_eV": 3.09, "band_gap_with_spin_orbit_eV": null, "sizes_of_the_largest_moments_within_atomic_spheres_μB": {"Am": 5.46, "Cr": 2.4}}, "ground_state": {"method": "r²SCAN+U", "program": "our DFT code", "energy_above_hull_meV_per_atom": 5, "band_gap_eV": 0.62, "band_gap_with_spin_orbit_eV": 0.51, "magnetic_order": "ferrimagnetic"}, "notes_on_the_results": {"notes": ["Both edges belong to the majority spin.", "The conduction bands are as low at the zone-boundary point k = (0.5, 0.5, 0.5), to within 0.01 eV.", "HSE06 with spin–orbit coupling isn't set up here for magnets. The change that the coupling makes in r²SCAN+U would leave a gap of 2.98 eV, but what it does to this partly filled shell there needn't hold in HSE06."]}, "run_times": {"this_property": ["Our DFT code, HSE06 single point with band energies, 2 runs (20 atoms, 36 k-points, bands at 9 k-points, spin-polarised): 6.7 to 15 min each on 16 vCPUs.", "Our DFT code, PBEsol+U single point, 2 runs (20 atoms, 12 k-points, spin-polarised): 24 to 32 s each on 4 vCPUs (Intel Xeon).", "Our DFT code, PBEsol+U search for the lowest filling of the orbitals (20 atoms, 12 k-points, spin-polarised, light settings): 2.1 min on 4 vCPUs (Intel Xeon).", "Together these used 5.9 vCPU-hours."]}}